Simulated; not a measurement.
{"formula": "AgCuAs2O6", "space_group": "C2/c", "property": "lattice thermal conductivity", "of": {"temperature_K": 300}, "method": {"name": "the phonons' Boltzmann equation by relaxation times, with three-phonon and isotope scattering, and wave-like tunnelling between branches, on forces from r²SCAN", "program": "The DFT code and phono3py 4.13, with our own scripts for the force constants", "known_error": "In our tests near 300 K, some in PBEsol, crystals that were too anharmonic for this method or had imaginary modes came out at 0.3 to 4 times the measured value."}, "notes": ["The crystal is taken as perfectly ordered, and any mixing of its elements on one kind of site, as in a solid solution, would usually lower the conductivity, and greatly if their masses differ widely.", "Wavevectors q are in the reciprocal axes of the conventional cell.", "The remaining notes are on the crystal's structure and ground state.", "r²SCAN binds monovalent Cu in oxides too weakly against divalent Cu and the metal, by about 0.1 eV for each Cu atom in our test against measurement. So it makes Cu₂O unstable against CuO and Cu, though the real one is stable.", "r²SCAN puts Cu's and Ag's filled d levels too high, so such a compound's gap is typically 0.8 to 1.5 eV too narrow, and can close."], "caution": "Some of these results are doubtful; see the notes after them.", "values": {"conductivity_W_per_m_K": null}, "structure": {"cell": {"a": 10.716, "b": 10.468, "c": 5.182, "beta": 106.85}, "sites": [["Ag", "4e", 0, 0.0991, 0.25], ["Cu", "4e", 0, 0.7402, 0.25], ["As", "8f", 0.2007, 0.4125, 0.2078], ["O", "8f", 0.1198, 0.2787, 0.0983], ["O", "8f", 0.1382, 0.0901, 0.6966], ["O", "8f", 0.1404, 0.4618, 0.4753]], "relaxed_in": "r²SCAN", "starting_structure": "a calculated one from the Alexandria database"}, "ground_state": {"method": "r²SCAN", "program": "dft", "energy_above_hull_meV_per_atom": 97, "magnetic_order": "none"}, "notes_on_the_results": {"notes": ["The conductivity isn't settled, since the fitted force constants give imaginary phonons, among them one of 7i cm⁻¹ at q = (0, 1/2, 0) (in the Brillouin zone of C2/c), with 35% of its kinetic energy on As, 26% on Ag, 23% on O and 15% on Cu, which may be the fit's error or a real instability.", "With the imaginary modes simply left out, phono3py gives 0.95 W/(m K) at 300 K, as a mean over directions, with principal values from 0.63 to 1.4. That is by relaxation times and tunnelling, and without four-phonon scattering. It may be far off, and counts as no value. In our test in DFT, five real crystals with modes of up to 110i cm⁻¹ came out at 0.3 to 1.9 times their measured conductivities.", "In its harmonic spectrum, by frozen waves, a mode at Γ or on the zone's boundary is too soft, beside the calculation's noise, to be sure of its frequency or that it's real."]}, "run_times": {"this_property": ["Drawing of randomly displaced supercells: 3 s on 4 vCPUs (AMD EPYC).", "r²SCAN single point, 74 runs: from 22 s (60 atoms, 3×3×3 k-mesh) to 3.8 min (100 atoms, 36 k-points) on 16 vCPUs, summing to 98 min.", "r²SCAN DFPT permittivity and Born charges with their ground state (20 atoms, 144 k-points, 540-point k-mesh for the density and further k-points of its own for the field's response): 7.4 min on 16 vCPUs (Intel Xeon).", "phono3py, harmonic phonons, after a fit of force constants to given forces (20 atoms, 450 q-points): 2.7 min on 16 vCPUs (AMD EPYC).", "phono3py, phonon Boltzmann transport by relaxation times with three-phonon scattering, after a fit of force constants to given forces (20 atoms, 450 q-points): 6.3 min on 16 vCPUs (Intel Xeon).", "Together these used 30 vCPU-hours."]}}